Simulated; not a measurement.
{"formula": "AlRh2O6", "space_group": "P4_2/mnm", "property": "orbital make-up of the electronic states", "method": {"name": "r²SCAN, with Löwdin's projections of the states", "program": "our DFT code", "known_error": "In our tests on 61 crystals, our DFT code and VASP agreed within 0.05 eV on a centre and 1 point on a share nine times in ten, but another choice of orbitals often changes a share by 10 to 60% of itself, and typically moves a centre by 0.1 eV, or by 0.3 for an early metal's d and 0.7 for a metal's p."}, "notes": ["Our DFT code projects the states on free atoms' orbitals, made orthogonal by Löwdin's method, and our own script averages over energy, so counts and shares are approximate.", "A shell's centre is the mean energy of the middle 80% of its filled states, over all its element's atoms, and its marks are the means around their 10% and 90% points. Its count includes its share of the bonds, so a formally empty shell has one too.", "What a shell has below the lowest energy that is counted, as in the 2s bands of N, O and F, is left out, so its count can be short.", "Energies are from the Fermi level, and states are counted down to −12 eV. A shell may have gaps between its marks, so its centre is a mean and needn't be a level. Weight in a distant band can pull a mark far out, and the centre too.", "Densities of states are of both spins, and are converged to about 5%, except beside narrow peaks and in dips. Those at the Fermi level are averaged over about 0.1 eV, so beside a steep edge they take in its tail.", "The rest of the states lies in shells that aren't named, such as most elements' outer s, or in no orbital, as between the atoms. Most metals' empty p shells aren't projected on, so their neighbours' counts and shares take in part of that weight.", "The remaining notes are on the crystal's structure and ground state.", "Without a U, r²SCAN can turn an insulating oxide or halide with moments into a metal.", "r²SCAN can give a metal moments that are too large, or that the real one lacks, and can choose the wrong order."], "structure": {"cell": {"a": 4.442, "c": 9}, "sites": [["Al", "2a", 0, 0, 0], ["Rh", "4e", 0, 0, 0.3318], ["O", "4f", 0.3001, 0.3001, 0], ["O", "8j", 0.3068, 0.3068, 0.3387]], "relaxed_in": "r²SCAN", "starting_structure": "a calculated one from the Alexandria database"}, "values": {"filled_shells": {"Al 3p": {"electrons_per_atom": 0.6, "centre_eV": -5.16, "lower_mark_eV": -7.3, "upper_mark_eV": -1.7}, "Rh 4d": {"electrons_per_atom": 6.9, "centre_eV": -3.56, "lower_mark_eV": -7.0, "upper_mark_eV": -0.7}, "O 2p": {"electrons_per_atom": 4.9, "centre_eV": -3.91, "lower_mark_eV": -6.9, "upper_mark_eV": -1.1}}, "states_at_the_fermi_level_per_eV_per_atom": 0.31, "mean_states_per_eV_per_atom_in_ranges_from_the_fermi_level": {"−1.5 to 0 eV": 0.7, "−0.3 to 0 eV": 0.4, "0 to 0.3 eV": 0.33, "0 to 1.5 eV": 0.22}, "shares_at_the_fermi_level_percent": {"O 2p": 52, "Rh 4d": 45, "the rest": 2}, "states_at_the_fermi_level_per_eV_per_atom_of_its_element": {"Al 3p": 0.013, "Rh 4d": 0.64, "O 2p": 0.25}}, "ground_state": {"method": "r²SCAN", "program": "our DFT code", "energy_above_hull_meV_per_atom": 41, "magnetic_order": "antiferromagnetic"}, "notes_on_the_results": {"notes": ["Within 1.5 eV of the Fermi level the density of states, per eV and atom and averaged over about 0.1 eV, is highest (1.11) at −1.00 eV. It stays above half of that from −1.53 to −0.48 eV, which reaches beyond those 1.5 eV. Within 1.5 eV of the Fermi level it is lowest (0.000) at the upper end of that range."]}, "run_times": {"this_property": ["Our DFT code, r²SCAN single point with density of states (36 atoms, 144 k-points, 968-point k-mesh for the density of states, spin-polarised): 1.9 min on 16 vCPUs (AMD EPYC)."]}}